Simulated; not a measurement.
{"formula": "NaNb3Cl8", "space_group": "R-3m", "property": "electric field gradients and quadrupole couplings", "method": {"name": "r²SCAN", "program": "dft", "known_error": "In our tests on 74 crystals, none a known magnet or with a U, 83 quadrupole couplings lay typically 10% from the measured ones, but small ones can be far off, and in four salts with nearly degenerate d orbitals Fe's Mössbauer splittings were mostly 1.6 to 3 times too large."}, "notes": ["The gradients are for atoms at rest. Vzz is the tensor's principal value of largest size. A coupling is the size of eQVzz/h, for the isotope's tabulated quadrupole moment Q (Stone, IAEA, INDC(NDS)-0833, 2021). A site's number counts its element's sites in the structure's order.", "The remaining notes are on the crystal's structure and ground state.", "r²SCAN can choose the wrong magnetic order, or give one to a crystal that really has none."], "caution": "Some of these results are doubtful; see the notes after them.", "structure": {"cell": {"a": 6.811, "c": 42.197}, "sites": [["Na", "3a", 0, 0, 0], ["Na", "3b", 0, 0, 0.5], ["Nb", "18h", 0.1347, 0.8653, 0.0882], ["Cl", "6c", 0, 0, 0.1324], ["Cl", "6c", 0, 0, 0.3903], ["Cl", "18h", 0.1648, 0.8352, 0.2122], ["Cl", "18h", 0.1646, 0.8354, 0.9524]], "relaxed_in": "r²SCAN", "starting_structure": "a calculated one from the Materials Cloud three-dimensional crystals database, as copied in the data set Massive Atomic Diversity"}, "values": {"sites": {"Na1": {"Vzz_1e21_V_per_m2": -0.89, "asymmetry": 0.02, "isotope": "23Na", "quadrupole_coupling_size_MHz": 2.23, "highest_NQR_line_MHz": 1.12}, "Na2": {"Vzz_1e21_V_per_m2": -0.68, "asymmetry": 0.0, "isotope": "23Na", "quadrupole_coupling_size_MHz": 1.72, "highest_NQR_line_MHz": 0.861}, "Nb": {"Vzz_1e21_V_per_m2": 2.93, "asymmetry": 0.34, "isotope": "93Nb", "quadrupole_coupling_size_MHz": 22.7, "highest_NQR_line_MHz": 3.74}, "Cl1": {"Vzz_1e21_V_per_m2": 3.08, "asymmetry": 0.04, "Vzz_axis": "along c", "isotope": "35Cl", "quadrupole_coupling_size_MHz": 6.09, "highest_NQR_line_MHz": 3.04}, "Cl2": {"Vzz_1e21_V_per_m2": -4.76, "asymmetry": 0.01, "Vzz_axis": "along c", "isotope": "35Cl", "quadrupole_coupling_size_MHz": 9.4, "highest_NQR_line_MHz": 4.7}, "Cl3": {"Vzz_1e21_V_per_m2": -7.76, "asymmetry": 0.97, "isotope": "35Cl", "quadrupole_coupling_size_MHz": 15.3, "highest_NQR_line_MHz": 8.8}, "Cl4": {"Vzz_1e21_V_per_m2": -9.71, "asymmetry": 0.47, "Vzz_axis": "at 86° to its shortest bond (to Nb)", "isotope": "35Cl", "quadrupole_coupling_size_MHz": 19.2, "highest_NQR_line_MHz": 9.94}}}, "ground_state": {"method": "r²SCAN", "program": "dft", "energy_above_hull_meV_per_atom": 35, "magnetic_order": "antiferromagnetic"}, "notes_on_the_results": {"notes": ["By Löwdin's projections, Cl2's p orbital along the axis of Vzz holds 1.87 electrons, and the two across it 1.78 each on average; Cl3's p orbital along the axis of Vzz holds 1.90 electrons, and the two across it 1.78 each on average; Cl4's p orbital along the axis of Vzz holds 1.91 electrons, and the two across it 1.73 each on average. These counts move charge from anions to cations, so they compare only between sites with like neighbours, and to about 0.03 electron. In our tests an imbalance of under 0.2 electron followed the gradient poorly.", "The gradients are those of the magnetic state, whose order, uneven filling of the orbitals or slight distortion can give a site a gradient or an asymmetry that the structure's symmetry forbids. Where it makes a site's atoms differ, the largest is given. Vzz runs from +2.10 to +2.93 at Nb. An NQR line leaves out the hyperfine field of that order, which would split it.", "Where the asymmetry is near 1, Vzz's sign and axis say little.", "The remaining notes are on the crystal's structure and ground state.", "In its magnetic order, a distortion shifts atoms by up to 0.02 Å, which is averaged out in the structure that is given.", "Without a U, the gap in r²SCAN of a compound with moments on an open d shell can be several times too narrow."]}, "run_times": {"this_property": ["r²SCAN single point with electric field gradients (24 atoms, 128 k-points, spin-polarised): 2.4 min on 16 vCPUs (AMD EPYC).", "r²SCAN single point (24 atoms, 128 k-points, spin-polarised): 3.6 min on 16 vCPUs (AMD EPYC).", "Together these used 97 vCPU-minutes."]}}